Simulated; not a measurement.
{"formula": "Ba2MnTe3", "space_group": "Pnma", "property": "thermal expansion", "method": {"name": "the quasi-harmonic approximation to first order (Grüneisen's relation), by finite displacements in r²SCAN+rVV10", "program": "The DFT code for the forces and stresses, with our own scripts for the phonons and their sums", "known_error": "In our test of r²SCAN on 31 insulators without moments, mostly simple and all bonded in three dimensions, the mean coefficient near 300 K was typically 9% from the measured one, and nine in ten were within 20%, while the seven whose axes were compared, all uniaxial, were typically 1 × 10⁻⁶/K off along an axis and 4 at worst, which a crystal that expands more may exceed."}, "notes": ["The phonons are frozen waves at one special wavevector, in a supercell of 96 atoms, with the crystal pulled and pushed by up to 0.8%.", "The modes and the stiffness are kept as at 0 K, so above 300 K a real crystal's coefficient usually rises further than these do.", "The full quasi-harmonic approximation, which lets the crystal soften as it swells, tends to overshoot in insulators. Here the full approximation takes each frequency as a straight line in the strain. In our test on seven cubic crystals, a fifth to a third of its rise over the first-order value came from that simplification.", "In our test, a finer set of wavevectors typically moved the Grüneisen parameter of a group of modes by under 0.1, but by up to 0.4, and its mean frequency by up to 6%.", "The listed modes are at the volume of 0 K, and their Grüneisen parameters are for pressure from all sides. A single mode's is less sure than a group's, above all at a low frequency.", "Left out are defects, melting and other changes of phase, and any anharmonicity beyond the modes' shift with strain.", "The spins are held in their order of 0 K at every temperature, so the change of volume as that order is lost, as in Invar, is left out too, as is their heat capacity.", "Heat's excitation of an ion's low-lying d or f levels isn't calculated, so where such levels are unequally filled the axes can be far off.", "A mean coefficient is over the directions, and at one temperature unless a range is named. The bulk moduli are Reuss's bound. Those at 0 and 300 K are the static lattice's at those temperatures' volumes, so they have only the softening that comes from swelling. The modes are grouped by frequency, and their Grüneisen parameters are weighted by heat capacity. Those, the thermal pressures and any compliances are at the volume of 0 K with zero-point motion, and the mean coefficient is the thermal pressure over three times the modulus there.", "Wavevectors q are in the reciprocal axes of the conventional cell.", "The values leave out spin–orbit coupling.", "The remaining notes are on the crystal's structure and ground state.", "Without a U, the gap in r²SCAN+rVV10 of a compound with moments on an open d shell can be several times too narrow.", "With spin–orbit coupling a gap in r²SCAN+rVV10 is usually too narrow, so it needn't be nearer the real one than the gap without.", "r²SCAN+rVV10 can choose the wrong magnetic order, or give one to a crystal that really has none."], "caution": "Some of these results are doubtful; see the notes after them.", "values": {"mean_linear_expansion_at_300_K_1e-6_per_K": 15.0, "expansion_by_axis_at_300_K_1e-6_per_K": {"a": 15.8, "b": 14.6, "c": 14.6}, "thermal_pressure_by_axis_at_300_K_MPa_per_K": {"a": 1.4, "b": 1.6, "c": 1.5}, "compliances_at_0_K_per_TPa": {"S11": 31.2, "S22": 22.8, "S33": 21.9, "S12": -10.7, "S13": -8.35, "S23": -3.69}, "mean_linear_expansion_by_temperature_1e-6_per_K": {"100 K": 12.8, "200 K": 14.6, "300 K": 15.0, "400 K": 15.1, "500 K": 15.2, "700 K": 15.3, "1000 K": 15.3, "1300 K": null}, "mean_linear_expansion_from_300_to_1000_K_1e-6_per_K": 15.2, "fully_quasi_harmonic_expansion_at_300_K_1e-6_per_K": 16.2, "mean_gruneisen_parameter_at_300_K": 1.33, "mean_frequency_by_third_of_the_modes_cm-1": {"lowest": 54, "middle": 88, "highest": 147}, "gruneisen_parameter_by_third_of_the_modes": {"lowest": 1.0, "middle": 1.7, "highest": 1.4}, "part_of_mean_expansion_by_third_of_the_modes_1e-6_per_K": {"lowest": 3.8, "middle": 6.3, "highest": 5.0}, "thermal_pressure_at_300_K_MPa_per_K": 1.5, "zero_point_swelling_percent_of_volume": 0.33, "volume_at_300_K_Å3_per_atom": 36.83, "density_at_300_K_g_per_cm3": 5.35, "static_bulk_modulus_GPa": 33, "bulk_modulus_at_0_K_GPa": 33, "bulk_modulus_at_300_K_GPa": 32, "heat_capacity_at_constant_pressure_at_300_K_J_per_K_mol_atoms": 24.9, "specific_heat_at_300_K_J_per_g_K": 0.209, "calculated_wavevectors": [{"at": "q = (1/2, 1/4, 0)", "modes_as_cm-1_and_gruneisen_parameter": [[33, 0.0], [33, 0.0], [39, 0.9], [39, 0.9], [41, 0.6], [41, 0.6], [47, 1.4], [47, 1.4], [49, 0.7], [49, 0.7], [55, 0.7], [55, 0.7], [58, 1.1], [58, 1.1], [61, 1.2], [61, 1.2], [65, 1.6], [65, 1.6], [67, 1.4], [67, 1.4], [69, 1.1], [69, 1.1], [72, 1.3], [72, 1.3], [74, 1.6], [74, 1.6], [77, 1.3], [77, 1.4], [79, 1.6], [79, 1.6], [81, 1.7], [81, 1.7], [84, 2.0], [84, 2.0], [86, 1.5], [87, 1.5], [89, 1.7], [89, 1.7], [90, 1.7], [90, 1.7], [97, 1.7], [97, 1.7], [98, 1.7], [98, 1.7], [102, 1.7], [102, 1.7], [102, 1.8], [102, 1.8], [105, 1.5], [105, 1.4], [108, 1.4], [108, 1.4], [111, 1.8], [111, 1.8], [113, 1.9], [113, 1.9], [119, 1.4], [119, 1.4], [121, 1.4], [121, 1.4], [173, 1.62], [173, 1.62], [176, 1.53], [176, 1.54], [180, 1.03], [180, 1.03], [183, 0.96], [183, 0.95], [187, 0.94], [187, 0.94], [192, 0.8], [192, 0.81]]}]}, "measured": ["Measured: volume 36.36 Å³/atom (diffraction)."], "structure": {"cell": {"a": 9.706, "b": 4.737, "c": 18.956}, "sites": [["Ba", "4c", 0.0805, 0.25, 0.2121], ["Ba", "4c", 0.2481, 0.25, 0.9583], ["Mn", "4c", 0.1309, 0.25, 0.6354], ["Te", "4c", -0.0001, 0.25, 0.3993], ["Te", "4c", 0.186, 0.25, 0.7757], ["Te", "4c", 0.3802, 0.25, 0.5714]], "relaxed_in": "r²SCAN+rVV10", "starting_structure": "a measured one from the Crystallography Open Database"}, "ground_state": {"method": "r²SCAN+rVV10", "program": "dft", "energy_above_hull_meV_per_atom": 0, "magnetic_order": "antiferromagnetic"}, "notes_on_the_results": {"notes": ["The wavevectors were chosen by the learned potential PET-OMat, which gives 13.5 × 10⁻⁶/K for the mean coefficient at 300 K, on a structure that the potential relaxed and DFT didn't. To judge by it, this set may miss the mean coefficient by 1.2 × 10⁻⁶/K, and an axis by 2.1.", "By 1300 K its length along an axis has changed by over 1.7%, beyond which this first-order theory isn't trusted. At face value, and if the crystal stays solid, its mean coefficient is 15.3 × 10⁻⁶/K at 1300 K, which isn't counted as a result.", "Modes with a negative Grüneisen parameter cancel under 1% of what the rest adds to the mean coefficient.", "In DFT the crystal has no imaginary mode at the wavevectors that were calculated for these numbers, near the volume that zero-point motion gives it. It is stable throughout the zone in the learned potential PET-OMat, on a structure that the potential relaxed and DFT didn't.", "A separate calculation of its harmonic spectrum, by frozen waves, found no imaginary mode at its own wavevectors.", "The remaining notes are on the crystal's structure and ground state.", "The ground state's band edges weren't searched for again with spin–orbit coupling, so its gap with that may be too wide."]}, "run_times": {"this_property": ["The learned potential PET-OMat, relaxation, and quasi-harmonic phonons in supercells (24-atom unit cell): 6.1 min on 4 vCPUs (AMD EPYC).", "r²SCAN+rVV10 single point, 162 runs (spin-polarised): from 23 s (48 atoms, 16 k-points) to 14 min (96 atoms, 8 k-points) on 16 vCPUs, summing to 13 h.", "Together these used 213 vCPU-hours."]}}